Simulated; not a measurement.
{"property": "XPS core-level shifts at a defect", "host": "monoclinic HfO₂", "formula": "HfO2", "space_group": "P2_1/c", "defect": "Y on a site of Hf next to Zr on a site of Hf", "symbol": "Y_Hf–Zr_Hf(-1)", "charge": -1, "series": ["Core-level shifts of Y in monoclinic HfO₂", "Core-level shifts of Zr in monoclinic HfO₂", "Core-level shifts of the host's atoms around a guest on a site of Hf next to Zr on a site of Hf in monoclinic HfO₂"], "method": "Every value is calculated by DFT, and not measured, in the plane-wave PAW program VASP 6.6.1. The cell has 144 sites, on a lattice from r²SCAN in our DFT code, with one mean-value k-point, a cutoff of 410 eV and the PAW files Hf_sv_GW, O, Y_sv and Zr_sv. The start is the lowest state of this charge in an earlier search of many sites, shapes and spins, in r²SCAN and HSE06. Its relaxation is in the meta-GGA r²SCAN, as a closed shell. That state's bonds, charges and core levels are used to choose at most three atoms, within 5.5 Å of the defect. On that structure, r²SCAN, the screened hybrid HSE06 and the GGA PBEsol give each one's binding energy as the difference of two total energies (ΔSCF), without and with a whole core hole. Its electron leaves the cell, the valence electrons relax, and the atoms and the other core electrons are held. The hole has no spin, and there is no spin–orbit coupling. Such an energy holds a constant of the PAW file, so only its shift is given, from a reference in the same supercell. Our own code aligns each cell with the perfect one by its far atoms' core levels, and takes out the potential of a charged defect's images, as Kumagai and Oba's point charges (Phys. Rev. B 89, 195205) in the crystal's calculated static permittivity. Bader charges are from critic2, with the smooth valence density summed in the whole density's basins, so they can differ from all-electron ones. The warm-ups start from neutral atoms' density, which in a charged cell draws a harmless warning from VASP's mixer (BRMIX).", "definitions": "A positive shift is to a higher binding energy. It's that between two peaks of one sample, with one Fermi level, in the limit of few defects. A defect that moves the Fermi level also moves all the peaks together, which isn't counted. A charged defect's own potential is counted, with no screening by free carriers or by a nearby defect of the other sign. The initial-state part is from the Kohn–Sham core level in the ground state, and the screening part is the rest, which is negative where the electrons screen the hole better than at the reference. The final state is the one that an SCF with a closed shell reached, and there are no satellites, widths or intensities. Few atoms lie beside a dilute defect, so a shift doesn't show that its peak could be seen. A small v is a vacancy.", "lab_check": "This method missed its lab check, whose mark was a mean miss of 25%. On 36 shifts of a host's atom with one or two known bonds changed, r²SCAN's mean miss was 0.63 eV, or 56% of the measured shifts' mean size (59% in HSE06 and 52% in PBEsol). Of the 34 that were measured at 0.3 eV or more, it gave 33 the right sign and 1 almost no shift, but it gave the smaller shift of Si–H in silicon the wrong sign. All are lines of O, C, Si, Ge or As, so no metal's line was checked, and none was measured at a lone defect in a bulk crystal. They are of the same bond at a surface, at an interface or in a film, where its strain, screening and charge differ. Our shift was too large in 13 of the 14 where our defect was charged (mostly O–H), and too small in 15 of the 22 where it was neutral. On 6 shifts between two forms of a guest, mostly in heavily doped or implanted samples, r²SCAN's mean miss was 2.55 eV (89%), with every sign right. Most of that miss is from two shifts in SiO₂ between forms of opposite charge, which it made about 2.5 times too large.", "known_error": "In our tests in r²SCAN, a cell about twice as large moved 35 shifts at 16 charged defects by a mean 0.02 eV (1.5% of their mean size) and at most 0.08, and 12 shifts at 6 neutral ones by a mean 0.04 eV (6%) and at most 0.15, at a deep defect in silicon. A cutoff of 600 eV with harder PAW files for the light elements moved 20 shifts by a mean 0.01 eV (0.7%). Like atoms' core levels in the perfect cells differ by up to 0.04 eV, and mostly by under 0.01, so a shift of under 0.1 eV means little. Searching 61 defects again, with three times the random moves, found a lower state at 7 of their 183 stable charges (4%).", "lines": [{"line": "Y 3d", "atom": "Y1", "which": "the defect's own Y", "neighbours_in_r²SCAN": "7 O at 2.17 to 2.35 Å", "Bader_charge_in_r²SCAN_e": 2.23, "against": "the line of Y_Hf(-1) in the same crystal", "shift_eV": {"r²SCAN": 0.03, "HSE06": 0.03, "PBEsol": 0.03}, "agreement_between_methods": "The three methods agree that it's within 0.1 eV of zero. They span 0.00 eV.", "parts_in_r²SCAN_eV": {"initial_state": 0.04, "screening": -0.01}, "alignment_and_images_included_in_r²SCAN_eV": 0.02, "reference_sites_in_r²SCAN": [{"neighbours": "7 O at 2.16 to 2.35 Å", "Bader_charge_e": 2.23}]}, {"line": "Zr 3d", "atom": "Zr2", "which": "the defect's own Zr", "neighbours_in_r²SCAN": "7 O at 1.99 to 2.27 Å", "Bader_charge_in_r²SCAN_e": 2.65, "against": "the line of Zr_Hf(0) in the same crystal", "shift_eV": {"r²SCAN": -0.31, "HSE06": -0.33, "PBEsol": -0.31}, "agreement_between_methods": "The three methods agree on the sign. They span 0.02 eV, or 6% of their mean size.", "parts_in_r²SCAN_eV": {"initial_state": -0.33, "screening": 0.02}, "alignment_and_images_included_in_r²SCAN_eV": -0.22, "reference_sites_in_r²SCAN": [{"neighbours": "7 O at 2.05 to 2.26 Å", "Bader_charge_e": 2.66}]}, {"line": "O 1s", "atom": "O3", "which": "the O whose bonds the defect changes most, or one of several such, which is on or near a site of its own, 2.0 Å from the nearest part of the defect", "neighbours_in_r²SCAN": "1 Zr at 1.99 Å, 1 Hf at 2.08 Å and 1 Y at 2.17 Å", "Bader_charge_in_r²SCAN_e": -1.31, "against": "the line of O on the same kind of site in the perfect crystal", "shift_eV": {"r²SCAN": -0.55, "HSE06": -0.57, "PBEsol": -0.53}, "shift_from_the_mean_line_of_all_its_sites_eV": {"r²SCAN": -0.8, "HSE06": -0.83, "PBEsol": -0.77}, "agreement_between_methods": "The three methods agree on the sign. They span 0.04 eV, or 7% of their mean size.", "parts_in_r²SCAN_eV": {"initial_state": -0.52, "screening": -0.03}, "alignment_and_images_included_in_r²SCAN_eV": -0.21, "reference_sites_in_r²SCAN": [{"share": 0.5, "neighbours": "4 Hf at 2.14 to 2.25 Å", "Bader_charge_e": -1.35, "shift_from_the_mean_eV": 0.24}, {"is_this_atom's": true, "share": 0.5, "neighbours": "3 Hf at 2.04 to 2.14 Å", "Bader_charge_e": -1.29, "shift_from_the_mean_eV": -0.24}]}], "structure_in_r²SCAN": {"shape": "One Y lies on a 7-fold site of Hf, with 7 O at 2.17 to 2.35 Å. One Zr lies on a 7-fold site of Hf, with 7 O at 1.99 to 2.27 Å. Those two atoms are 3.94 Å apart.", "largest_force_eV_per_Å": 0.03, "triplet_above_the_closed_shell_at_this_structure_and_k_point_eV": 4.69, "nearest_and_most_shifted_atoms": {"columns": "atom, x, y and z (Å from the defect's middle), Bader charge (e), and initial-state shift (eV; Hf 4f, O 1s, Y 3d and Zr 3d) from its own site in the perfect crystal, or for one of the defect's own atoms from its reference", "rows": ["Y1 -1.448 -1.318 0.217 +2.23 +0.04", "Zr2 1.449 1.319 -0.216 +2.65 -0.33", "O3 -0.254 0.333 -0.527 -1.31 -0.52", "O4 0.292 2.863 0.498 -1.30 -0.17", "O5 0.399 -2.399 0.552 -1.31 -0.50", "O6 2.121 -0.167 1.216 -1.36 -0.18", "O7 0.727 1.984 -2.153 -1.30 -0.22", "O8 3.047 2.443 -1.202 -1.36 -0.17", "O9 -2.160 -2.838 -1.266 -1.36 -0.39", "O10 2.547 -0.256 -1.418 -1.36 -0.16", "O11 -0.661 -0.605 2.226 -1.31 -0.46", "O12 2.602 2.366 1.440 -1.36 -0.17", "O13 -3.095 -0.110 1.275 -1.37 -0.43", "O14 -2.604 -2.906 1.460 -1.36 -0.30", "O15 -2.635 -0.193 -1.473 -1.36 -0.41", "Hf16 -1.006 0.887 -2.386 +2.64 -0.26", "O17 2.672 -2.840 1.440 -1.35 -0.32"]}, "references": {"Y_Hf(-1)": "One Y lies on a 7-fold site of Hf, with 7 O at 2.16 to 2.35 Å.", "Zr_Hf(0)": "One Zr lies on a 7-fold site of Hf, with 7 O at 2.05 to 2.26 Å."}, "primitive_cell_Å": ["5.1136 0.0000 -0.0068", "0.0000 5.1816 0.0000", "-0.8647 0.0000 5.2237"], "supercell_matrix": [[-1, 2, -1], [1, 2, 1], [2, -1, -1]], "nearest_image_Å": 12.4}, "run_times": ["r²SCAN relaxation in VASP, with core levels and a triplet's single point, 3 runs (144 atoms): 491 to 914 s each on 16 vCPUs (AMD EPYC, Intel Xeon).", "r²SCAN relaxation of the perfect cell in VASP, with core levels and Bader charges (144 atoms): 341 s on 16 vCPUs (AMD EPYC).", "r²SCAN single point in VASP, and its Bader charges in critic2, 4 runs (144 atoms): 203 to 274 s each on 16 vCPUs (AMD EPYC, Intel Xeon).", "r²SCAN single points without a core hole and with each, in VASP, from a semilocal warm-up, 4 runs (144 atoms): 433 to 1,115 s each on 16 vCPUs (AMD EPYC, Intel Xeon).", "HSE06 single point without a core hole, in VASP, from a semilocal warm-up, 4 runs (144 atoms): 1,096 to 2,156 s each on 16 vCPUs (AMD EPYC, Intel Xeon).", "HSE06 single point with a core hole, in VASP, from a semilocal warm-up, 7 runs (144 atoms): 1,254 to 2,219 s each on 16 vCPUs (AMD EPYC, Intel Xeon).", "PBEsol single points without a core hole and with each, in VASP, from a semilocal warm-up, 4 runs (144 atoms): 373 to 912 s each on 16 vCPUs (AMD EPYC, Intel Xeon).", "PBEsol single point without a core hole, in VASP, from a semilocal warm-up (144 atoms): 222 s on 16 vCPUs (AMD EPYC)."]}